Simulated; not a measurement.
{"formula": "TbCu4Ag", "space_group": "F-43m", "property": "surface energy and work function", "of": {"face": "(1 1 1)", "terminations": ["Ag, with Cu at 0.50 Å beneath it as cut", "3 Cu, with Tb at 1.54 Å beneath it as cut"]}, "method": {"name": "r²SCAN on a slab", "program": "our DFT code", "known_error": "In our r²SCAN tests, work functions were 0.2 eV too low on average and up to 0.7 (37 faces of 16 crystals), and five elements' mean surface energies within 21% of measurement; compounds' are untested."}, "notes": ["The surface stress is rough: in our test on one face of a metal, it went from 0.8 to 1.9 N/m with the mesh and the thickness.", "The cut breaks 27.6 Cu–Ag (2.93 Å), 13.8 Cu–Cu (2.48 Å), 13.8 Tb–Cu (2.94 Å) and 4.6 Tb–Ag (3.07 Å) bonds per nm², for the two new faces together.", "The slab's two sides differ, so its energy and stress are their means, and any pair of numbers is in the order of the terminations.", "The slab is bare and stoichiometric. A learned potential (PET-OMat) chose its cut and starting positions, from which r²SCAN relaxed it, with its middle held. A reconstruction may have been missed, and no other thickness was tried.", "The remaining notes are on the crystal's structure and ground state.", "Tb is calculated as trivalent, with its 4f electrons held in the core, so their moment and levels are left out. Its PAW file is pslibrary's, regenerated with an added f projector that was set by agreement with VASP."], "values": {"mean_surface_energy_J_per_m2": 1.51, "work_function_eV": [4.36, 4.69], "mean_tensile_surface_stress_averaged_over_directions_N_per_m": 0.7, "outer_atoms_move_out_from_slab_middle_A": [{"Ag": -0.17}, {"Cu": -0.06}]}, "structure": {"cell": {"a": 7.083}, "sites": [["Tb", "4a", 0, 0, 0], ["Cu", "16e", 0.6238, 0.6238, 0.6238], ["Ag", "4c", 0.25, 0.25, 0.25]], "relaxed_in": "r²SCAN", "starting_structure": "a calculated one from the Materials Project", "slab": {"atoms": 24, "thickness_A": 16.4, "surface_cell": {"a": 5.01, "b": 5.01, "gamma": 120.0}}}, "ground_state": {"method": "r²SCAN", "program": "our DFT code", "energy_above_hull_meV_per_atom": 0, "magnetic_order_without_4f_moments": "none"}, "notes_on_the_results": {"notes": ["Another cut of this face gives 1.51 J/m², as the mean of its two sides."]}, "run_times": {"this_property": ["The learned potential PET-OMat, first guess at the structure, which DFT may not use (6 atoms): 9 s on 4 vCPUs (Intel Xeon).", "The learned potential PET-OMat, screening and relaxations of candidate slabs, 3 runs (at most 112 atoms): from 34 s (1 face) to 2.2 min (7 faces) on 16 vCPUs, summing to 3.5 min.", "Our DFT code, r²SCAN relaxation in a fixed cell, 7 runs (cell with vacuum, 4 steps): from 27 s (24 atoms, 64 k-points) to 2.4 min (48 atoms, 32 k-points) on 16 vCPUs (Intel Xeon), summing to 9.4 min.", "Our DFT code, r²SCAN single point, 9 runs: from 29 s (24 atoms, 121 k-points, cell with vacuum) to 3.1 min (48 atoms, 66 k-points, cell with vacuum) on 16 vCPUs (Intel Xeon), summing to 13 min.", "Our DFT code, r²SCAN single point, 3 runs (6 atoms): from 88 s (2,299 k-points) to 2.8 min (1,936 k-points) on 4 vCPUs (Intel Xeon), summing to 7.0 min.", "Together these used 7.5 vCPU-hours.", "These runs were for 7 cuts of its faces together."]}}